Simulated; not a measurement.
{"formula": "Ba2MgB6O12", "space_group": "R-3", "property": "large polarons", "method": {"name": "r²SCAN, by Fröhlich's model and Feynman's solution of it, from the band masses, the Born charges and the vibrations at Γ", "program": "dft", "known_error": "In our tests on six simple semiconductors and halides, the electrons' coupling lay within 20% of the value that follows from measurements in five (listed by Devreese, arXiv:cond-mat/0004497) and was half of it in CuCl (whose measured phonon we took from memory), and holes, edges of d or f bands and compounds of Pb, Bi or Po weren't tested."}, "notes": ["Masses are in electron masses, at the polar phonons' energy from each band edge, and α is the Fröhlich coupling. The model leaves out short-range forces, which can trap a carrier whatever its α.", "Here k is in the reciprocal vectors of the cell that is given.", "The remaining notes are on the crystal's structure and ground state.", "The gap in r²SCAN is typically 20 to 30% too narrow, by our tests."], "caution": "Some of these results are doubtful; see the notes after them.", "values": {"electron_frohlich_coupling": 2.81, "electron_polaron_binding_meV": 157, "electron_polaron_mass_m_e": 0.99, "hole_frohlich_coupling": 7.73, "hole_polaron_binding_meV": null, "hole_polaron_mass_m_e": null, "mean_longitudinal_polar_phonon_meV": 53}, "structure": {"cell": {"a": 7.079, "c": 16.611}, "sites": [["Ba", "6c", 0, 0, 0.2114], ["Mg", "3a", 0, 0, 0], ["B", "18f", 0.0563, 0.2245, 0.5885], ["O", "18f", 0.005, 0.7674, 0.0794], ["O", "18f", 0.0534, 0.2153, 0.4113]], "relaxed_in": "r²SCAN", "starting_structure": "a measured one from the Crystallography Open Database"}, "ground_state": {"method": "r²SCAN", "program": "dft", "energy_above_hull_meV_per_atom": 0, "magnetic_order": "none"}, "notes_on_the_results": {"notes": ["ε∞ is 2.83 and ε₀ is 7.33, and 1/ε∞ − 1/ε₀, as a mean over directions, is 0.217. The longitudinal polar modes that screen most lie between 19 and 189 meV. One mean stands for them only roughly.", "Electrons, at Γ: the conductivity mass is 0.54, and α uses ⟨√m⟩² = 0.55. Summed over the polar modes, α is 2.81, and with a mean phonon of 54 meV the length √(ħ/2mω) is 11.3 Å. The polaron is bound by 157 meV, and its mass is 0.99.", "Holes, at a point near k = (0.67, −0.37, 0.55): the conductivity mass is 3.0, and α uses ⟨√m⟩² = 4.0. Summed over the polar modes, α is 7.73, and with a mean phonon of 51 meV the length √(ħ/2mω) is 4.3 Å. The polaron is bound by 475 meV, and its mass is 360. With the band's anisotropy, the coupling is taken to add to the polaron's mass as α = 10.13 would in a round band. By direction and band, the masses run from about 1.9 to 34 or more, so one mass stands for them only roughly. The polaron's binding and mass count as no value, since so strongly coupled a carrier may well trap itself and hop, which a large polaron's model doesn't describe."]}, "run_times": {"this_property": ["r²SCAN DFPT Γ-point phonons, permittivity and Born charges with their ground state (21 atoms, 50 k-points, 50-point k-mesh for the density and further k-points of its own for the field's response): 28 s on 16 vCPUs (AMD EPYC).", "r²SCAN single point with band energies, 2 runs (21 atoms, 50 k-points): 16 s (bands at 77 k-points) and 30 s (bands at 393 k-points) on 16 vCPUs (AMD EPYC).", "r²SCAN single point with band energies (21 atoms, 50 k-points, bands at 1 k-point): 7 s on 4 vCPUs (AMD EPYC).", "Together these used 20 vCPU-minutes."]}}